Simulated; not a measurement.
{"formula": "Sr2Mn2SnO8", "space_group": "C2/m", "property": "band gap and magnetic moments under pressure", "method": {"name": "r²SCAN+U (U = 1.7 eV on Mn), from cells of slightly less and more volume with the shape and atoms relaxed, at 0 K", "program": "dft", "known_error": "In our tests of r²SCAN on nine mostly stiff crystals without moments, the gap's dE/d ln V was on average 1.0 eV from the measured one and its dE/dP 7 meV per GPa, though a soft crystal's error per GPa can be many times that, and those tests say nothing of a magnet's slopes."}, "notes": ["The slopes leave out spin–orbit coupling, which can change them.", "The remaining notes are on the crystal's structure and ground state.", "In our tests on oxides, the gap in r²SCAN with a U missed measured ones by 0.5 eV on average, and was about as often too wide as too narrow.", "r²SCAN+U can choose the wrong magnetic order, or give one to a crystal that really has none."], "values": {"gap_slope_with_pressure_meV_per_GPa": 26.5, "gap_slope_with_log_volume_eV": -3.3, "least_direct_gap_slope_with_log_volume_eV": -3.49, "log_moment_slope_with_log_volume": 0.49, "hydrostatic_bulk_modulus_GPa": 124}, "structure": {"cell": {"a": 11.716, "b": 5.927, "c": 5.321, "beta": 109.77}, "sites": [["Sr", "4i", 0.2775, 0, 0.3213], ["Mn", "4g", 0, 0.2605, 0], ["Sn", "2c", 0, 0, 0.5], ["O", "4i", 0.0936, 0, 0.9122], ["O", "4i", 0.405, 0, 0.0445], ["O", "8j", 0.0973, 0.2323, 0.368]], "relaxed_in": "r²SCAN+U (U = 1.7 eV on Mn)", "starting_structure": "a calculated one from the Open Quantum Materials Database"}, "ground_state": {"method": "r²SCAN+U", "program": "dft", "energy_above_hull_meV_per_atom": 53, "band_gap_eV": 2.08, "band_gap_with_spin_orbit_eV": 2.08, "magnetic_order": "antiferromagnetic"}, "notes_on_the_results": {"notes": ["With 2% less and more volume (steps of 0.02 in ln V), and the shape and atoms relaxed, in the same magnetic order, the pressure changes by +2.60 and −2.38 GPa, which is a bulk modulus of 124 GPa. Each 1% of volume changes a by 0.46%, b by 0.39% and c by 0.19%, and the angles too.", "The r²SCAN+U gap changes by +66 meV when squeezed and by −66 meV when stretched, so dE/d ln V is −3.30 eV and dE/dP is 26.5 meV per GPa.", "The least direct gap changes by +70 meV when squeezed and by −70 meV when stretched, so its dE/d ln V is −3.49 eV and its dE/dP is 28.1 meV per GPa.", "The integral of the spin density's size, which is 0.53 μB per atom, changes by −0.94% when squeezed and by +1.02% when stretched, so d ln m/d ln V is 0.49."]}, "run_times": {"this_property": ["r²SCAN+U relaxation in a fixed cell, 7 runs (26 atoms, 120 k-points, spin-polarised): from 38 s (2 steps) to 61 s (5 steps) on 16 vCPUs (AMD EPYC), summing to 5.5 min.", "r²SCAN+U single point with band energies, 3 runs (26 atoms, 120 k-points, bands at 44 k-points, spin-polarised): 26 to 34 s each on 16 vCPUs (AMD EPYC), summing to 88 s.", "Together these used 1.8 vCPU-hours."]}}